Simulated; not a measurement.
{"formula": "Zr3GaP", "space_group": "Cmcm", "property": "orbital make-up of the electronic states", "method": {"name": "r²SCAN, with Löwdin's projections of the states", "program": "our DFT code", "known_error": "In our tests on 61 crystals, our DFT code and VASP agreed within 0.05 eV on a centre and 1 point on a share nine times in ten, but another choice of orbitals often changes a share by 10 to 60% of itself, and typically moves a centre by 0.1 eV, or by 0.3 for an early metal's d and 0.7 for a metal's p."}, "notes": ["Our DFT code projects the states on free atoms' orbitals, made orthogonal by Löwdin's method, and our own script averages over energy, so counts and shares are approximate.", "A shell's centre is the mean energy of the middle 80% of its filled states, over all its element's atoms, and its marks are the means around their 10% and 90% points. Its count includes its share of the bonds, so a formally empty shell has one too.", "Energies are from the Fermi level, and states are counted down to −17 eV. A shell may have gaps between its marks, so its centre is a mean and needn't be a level. Weight in a distant band can pull a mark far out, and the centre too.", "Densities of states are of both spins, and are converged to about 5%, except beside narrow peaks and in dips. Those at the Fermi level are averaged over about 0.1 eV, so beside a steep edge they take in its tail.", "The rest of the states lies in shells that aren't named, such as most elements' outer s, or in no orbital, as between the atoms. Most metals' empty p shells aren't projected on, so their neighbours' counts and shares take in part of that weight."], "structure": {"cell": {"a": 3.751, "b": 11.256, "c": 9.567}, "sites": [["Zr", "4c", 0, 0.0653, 0.25], ["Zr", "8f", 0, 0.3566, 0.0645], ["Ga", "4c", 0, 0.7502, 0.25], ["P", "4a", 0, 0, 0]], "relaxed_in": "r²SCAN", "starting_structure": "a calculated one from the Open Quantum Materials Database"}, "values": {"filled_shells": {"Zr 4d": {"electrons_per_atom": 3.1, "centre_eV": -1.91, "lower_mark_eV": -5.7, "upper_mark_eV": -0.3}, "Ga 4s": {"electrons_per_atom": 1.2, "centre_eV": -6.39, "lower_mark_eV": -7.1, "upper_mark_eV": -4.1}, "Ga 4p": {"electrons_per_atom": 2.5, "centre_eV": -1.83, "lower_mark_eV": -4.0, "upper_mark_eV": -0.6}, "P 3p": {"electrons_per_atom": 3.6, "centre_eV": -3.96, "lower_mark_eV": -4.9, "upper_mark_eV": -2.5}}, "states_at_the_fermi_level_per_eV_per_atom": 0.51, "mean_states_per_eV_per_atom_in_ranges_from_the_fermi_level": {"−1.5 to 0 eV": 0.75, "−0.3 to 0 eV": 0.58, "0 to 0.3 eV": 0.65, "0 to 1.5 eV": 0.52}, "shares_at_the_fermi_level_percent": {"Zr 4d": 82, "Ga 4p": 10, "P 3p": 2, "the rest": 6}, "states_at_the_fermi_level_per_eV_per_atom_of_its_element": {"Zr 4d": 0.7, "Ga 4s": 0.011, "Ga 4p": 0.25, "P 3p": 0.039}}, "ground_state": {"method": "r²SCAN", "program": "our DFT code", "energy_above_hull_meV_per_atom": 81, "magnetic_order": "none"}, "notes_on_the_results": {"notes": ["Within 1.5 eV of the Fermi level the density of states, per eV and atom and averaged over about 0.1 eV, is highest (1.17) at −0.40 eV. It stays above half of that from −0.72 to −0.18 eV. Within 1.5 eV of the Fermi level it is lowest (0.42) at +0.90 eV."]}, "run_times": {"this_property": ["Our DFT code, r²SCAN single point with density of states (10 atoms, 400 k-points, 2,268-point k-mesh for the density of states): 28 s on 16 vCPUs (AMD EPYC)."]}}